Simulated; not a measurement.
{"formula": "ZnSe", "space_group": "P6_3mc", "property": "self-trapping of a carrier as a small polaron", "of": {"carrier": "hole"}, "method": {"name": "r²SCAN supercell at one k-point, searched from several distortions in PBEsol, with the carrier's self-interaction avoided by taking its energy from an orbital of the distorted, neutral cell and its forces from a run with a twentieth of it", "program": "VASP 6.6.1, with our DFT code for the permittivities", "known_error": "In 34 cases in oxides and halides, of which only three were free holes, it agreed with measurement on whether a carrier traps itself."}, "notes": ["The supercell has 48 atoms, and its images lie 10.4 Å apart. In that cell, at one mean-value k-point, away from Γ, VASP relaxed three starting distortions with PBEsol, in which none bound the hole, and then the likeliest of them with r²SCAN. In r²SCAN, at that k-point, the undistorted cell's highest filled orbital is 76% on Se and 24% on Zn, counting only what lies within spheres about the atoms.", "A starting distortion around a single atom was calculated for Se and Zn. The valence-band top is mixed with Zn's 3d levels, which r²SCAN puts too high. That favours a free hole, so a hole that would trap itself may have been missed.", "The remaining notes are on the crystal's structure and ground state.", "The gap in r²SCAN is typically 20 to 30% too narrow, by our tests."], "caution": "Some of these results are doubtful; see the notes after them.", "values": {"trapping_energy_eV": 0.0}, "structure": {"cell": {"a": 4, "c": 6.57}, "sites": [["Zn", "2b", "1/3", "2/3", 0], ["Se", "2b", "1/3", "2/3", 0.374]], "relaxed_in": "r²SCAN", "starting_structure": "a measured one from the Crystallography Open Database"}, "ground_state": {"method": "r²SCAN", "program": "our DFT code", "energy_above_hull_meV_per_atom": 0, "magnetic_order": "none"}, "notes_on_the_results": {"notes": ["No self-trapped hole was found. From the likeliest starting structure it spread too far to count as localised in both functionals, even when the forces that it exerts on the atoms were artificially increased. So the trapping energy is given as 0. A large polaron, wider than the cell, isn't ruled out.", "Another form of this crystal is 4 meV per atom lower, so this one may be unstable to a distortion that this supercell can't hold."]}, "run_times": {"this_property": ["Our DFT code, r²SCAN single point (4 atoms, 144 k-points): 6 s on 4 vCPUs (AMD EPYC).", "Our DFT code, r²SCAN DFPT Γ-point phonons, permittivity and Born charges with their ground state (4 atoms, 196 k-points, further k-points of its own for the field's response): 37 s on 4 vCPUs (AMD EPYC)."]}}